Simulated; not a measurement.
{"formula": "Y2Pt4In3Ge", "space_group": "P-4m2", "property": "relaxed structure and formation energy", "method": {"name": "r²SCAN", "program": "our DFT code", "known_error": "On alloys and other crystals with few anions or none in our tests, it missed measured formation enthalpies by 0.05 eV per atom and volumes by 1.5% on average. Its competing phases and elements may have used any of our builds. Put on one zero, their energies agreed within 0.13 meV per atom in nine of ten, but about one magnetic run in fifty ended in another state."}, "notes": ["The values with spin–orbit coupling rest on a further run, with no atom moved. All the others leave it out. In our tests on six compounds, our DFT code and VASP differed by 0.01 eV per atom on average in the coupling's effect on the formation energy.", "The hull is built from a list of measured and predicted phases of these elements, in the same method. Most of those were relaxed by a learned potential and then loosely by DFT, which in a few left the potential's cell as it was.", "In our tests the cohesive energies of 22 transition metals missed by 0.4 eV per atom on average, and a compound carries its elements' errors in proportion.", "The states at the Fermi level are averaged over about 0.1 eV.", "A label such as Pt1 counts that element's sites, in the structure's order.", "The formation energy is relative to hcp Y (ferromagnetic in r²SCAN, unlike the real metal; the moments lower that metal by about 40 meV per Y atom), fcc Pt, tetragonal In and diamond Ge.", "Our list of phases has no other structure of this formula, so none was compared."], "caution": "Some of these results are doubtful; see the notes after them.", "structure": {"cell": {"a": 4.159, "c": 11.975}, "sites": [["Y", "2g", 0, 0.5, 0.2719], ["Pt", "1a", 0, 0, 0], ["Pt", "1b", 0.5, 0.5, 0], ["Pt", "2g", 0, 0.5, 0.6433], ["In", "1c", 0.5, 0.5, 0.5], ["In", "2g", 0, 0.5, 0.8614], ["Ge", "1d", 0, 0, 0.5]], "relaxed_in": "r²SCAN", "before_relaxation": {"source": "a guess, made by putting other elements into a known structure and scaling its cell", "space_group": "P-4m2", "cell": {"a": 4.461, "c": 10.433}, "sites": [["Y", "2g", 0, 0.5, 0.256], ["Pt", "1a", 0, 0, 0], ["Pt", "1b", 0.5, 0.5, 0], ["Pt", "2g", 0, 0.5, 0.6247], ["In", "1c", 0.5, 0.5, 0.5], ["In", "2g", 0, 0.5, 0.8734], ["Ge", "1d", 0, 0, 0.5]]}}, "values": {"formation_energy_eV_per_atom": -0.78, "energy_above_hull_meV_per_atom": 203, "cohesive_energy_eV_per_atom": 4.98, "band_gap_eV": 0.0, "states_at_fermi_level_per_eV_per_atom": 0.3, "unenhanced_sommerfeld_coefficient_mJ_per_K2_per_mol_of_atoms": 0.7, "density_g_per_cm3": 11.03, "volume_Å3_per_atom": 20.71, "magnetic_order": "none", "formation_energy_with_spin_orbit_eV_per_atom": -0.76, "band_gap_with_spin_orbit_eV": 0.0, "states_at_fermi_level_with_spin_orbit_per_eV_per_atom": 0.29, "dimensions_of_bonding": 3, "is_polar": false, "nearest_neighbours_Å": {"Pt–In": 2.61, "Pt–Ge": 2.7, "Y–Pt": 3.11}, "neighbours": {"Y": "4 Pt at 3.11 Å, 6 In (4 at 3.35 and 2 at 3.43 Å) and 2 Ge at 3.43 Å", "Pt1 and Pt2": "4 In at 2.66 Å and 4 Pt at 2.94 Å", "Pt3": "3 In (1 at 2.61 and 2 at 2.70 Å), 2 Ge at 2.70 Å and 4 Y at 3.11 Å", "In1": "4 Pt at 2.70 Å, 4 Ge at 2.94 Å and 4 Y at 3.43 Å [distorted cuboctahedron]", "In2": "5 Pt (1 at 2.61 and 4 at 2.66 Å) and 4 Y at 3.35 Å", "Ge": "4 Pt at 2.70 Å, 4 In at 2.94 Å and 4 Y at 3.43 Å [cuboctahedron]"}, "lowest_mixture_of_other_formulas": [{"formula": "YPt2In", "space_group": "P6_3/mmc", "share_of_atoms": 0.4, "formation_energy_eV_per_atom": -1.073, "structure_is_from": "the Materials Project"}, {"formula": "PtIn2", "space_group": "Fm-3m", "share_of_atoms": 0.3, "formation_energy_eV_per_atom": -0.608, "structure_is_from": "the Materials Project"}, {"formula": "YPtGe", "space_group": "Pmmn", "share_of_atoms": 0.3, "formation_energy_eV_per_atom": -1.237, "structure_is_by_analogy": true}], "energy_above_that_mixture_meV_per_atom": 203}, "notes_on_the_results": {"notes": ["DFT reaches this structure both by itself and after a learned potential has taken the relaxation's first steps. No distortion of lower symmetry was looked for, except any that an order of spins or orbitals brings, so the crystal may be unstable against one.", "The crystal's relaxation moved far from the starting structure.", "No lower state came from starting with parallel or opposed spins."]}, "run_times": {"relaxation_and_ground_state": ["The learned potential PET-MAD, first guess at the structure, which DFT may not use (10 atoms): 12 s on 4 vCPUs (AMD EPYC).", "Our DFT code, r²SCAN single point, 10 runs: from 8 s (10 atoms, 144 k-points, light settings) to 46 s (20 atoms, 72 k-points, spin-polarised, light settings) on 4 vCPUs, summing to 3.9 min.", "Our DFT code, r²SCAN single point, 2 runs (20 atoms, 72 k-points, spin-polarised, light settings): 18 to 28 s each on 16 vCPUs.", "Our DFT code, r²SCAN relaxation, 4 runs (10 atoms): from 5 s (196 k-points, 2 steps) to 1.9 min (196 k-points, spin-polarised, 12 steps) on 16 vCPUs, summing to 3.2 min.", "Our DFT code, r²SCAN relaxation, 2 runs (10 atoms): 22 s (100 k-points, 4 steps) and 27 s (72 k-points, 8 steps) on 4 vCPUs.", "Our DFT code, r²SCAN single point with band energies (10 atoms, 256 k-points, bands at 121 k-points): 13 s on 16 vCPUs (AMD EPYC).", "Our DFT code, r²SCAN single point with density of states (10 atoms, 147 k-points, 1,176-point k-mesh for the density of states): 12 s on 16 vCPUs (AMD EPYC).", "Our DFT code, r²SCAN+SOC single point with density of states (10 atoms, 147 k-points, 1,176-point k-mesh for the density of states): 37 s on 16 vCPUs (AMD EPYC).", "Together these used 99 vCPU-minutes."]}}